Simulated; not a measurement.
{"formula": "CrP4", "space_group": "C2/c", "property": "relaxed structure and ground state", "method": {"name": "LDA", "program": "dft", "in_general": "The crystal is relaxed with density functional theory in a plane-wave PAW code, using LDA, the local density approximation, with spin. DFT starts from a learned potential's guess (PET-MAD or PET-OMat) where that lies near the starting structure, and from the starting structure too where the guess goes far. A few collinear magnetic orders are tried wherever a moment survives, and the relaxation keeps the starting symmetry unless such an order lowers it. All this is at 0 K, for perfectly ordered crystals, without zero-point energy, spin–orbit coupling, a Hubbard U or long-range dispersion forces.", "caveats": ["Its PAW files were made for PBE, and in tests two programs' LDA formation energies typically differed by 0.01 eV per atom, and by 0.02 in oxides."]}, "structure": {"cell": {"a": 5.118, "b": 10.579, "c": 5.585, "beta": 110.08}, "sites": [["Cr", "4e", 0, 0.0585, 0.25], ["P", "8f", 0.2274, 0.2842, 0.8078], ["P", "8f", 0.2288, 0.4096, 0.3257]], "relaxed_in": "LDA", "starting_structure": "a calculated one from the Materials Project", "before_relaxation": {"space_group": "C2/c", "cell": {"a": 5.174, "b": 10.696, "c": 5.725, "beta": 110.62}, "sites": [["Cr", "4e", 0, 0.061, 0.25], ["P", "8f", 0.2263, 0.2801, 0.8097], ["P", "8f", 0.2274, 0.4114, 0.3226]]}}, "values": {"volume_Å3_per_atom": 14.2, "density_g_per_cm3": 4.11, "formation_energy_eV_per_atom": -0.404, "band_gap_eV": 0.0, "magnetic_order": "none"}, "notes_on_the_results": {"notes": ["Relaxed CrP₄: space group C2/c, 10 atoms in the primitive cell, 14.20 Å³ per atom, 4.11 g/cm³", "Neighbours: Cr has 6 P (2 at 2.23, 2 at 2.26 and 2 at 2.32 Å) and 2 Cr at 3.05 Å [CrP₆ octahedron, angles 82 to 96°]. P1 has 3 P (1 at 2.19, 1 at 2.20 and 1 at 2.22 Å) and 1 Cr at 2.26 Å. P2 has 2 P at 2.20 and 2.22 Å and 2 Cr at 2.23 and 2.32 Å.", "Formation energy: −0.404 eV per atom, from bcc Cr (space group Im-3m) and black P (space group Cmce; measured enthalpies usually start from red P or else from white P, which lies higher).", "Magnetism: no moments. No lower state came from starting with parallel or opposed spins.", "Band gap (LDA): none, as the valence and conduction bands overlap, by at least 0.19 eV. The density of states at the Fermi level, averaged over about 0.1 eV, is 0.13 per eV per atom."]}, "run_times": {"this_calculation": ["LDA single point, 12 runs (10 atoms): from 6 s (80 k-points, spin-polarised) to 22 s (240 k-points, spin-polarised, light settings) on 4 vCPUs (AMD EPYC), summing to 2.3 min.", "LDA single point, 10 runs (20 atoms, spin-polarised, light settings): from 6 s to 12 s (both of those: 120 k-points) on 16 vCPUs, summing to 95 s.", "LDA relaxation, 2 runs (10 atoms): 7 s (180 k-points, 6 steps) and 21 s (288 k-points, 4 steps) on 16 vCPUs.", "LDA single point with band energies, 2 runs (10 atoms, 360 k-points): 21 s (bands at 1,523 k-points) and 42 s (bands at 452 k-points) on 16 vCPUs.", "LDA single point with band energies, 2 runs (10 atoms, 360 k-points): 8 s (bands at 45 k-points) and 9 s (bands at 44 k-points) on 4 vCPUs (AMD EPYC).", "Together these used 60 vCPU-minutes."]}}